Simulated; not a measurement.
{"formula": "TiCu4Sn", "space_group": "F-43m", "property": "Bader charges", "method": {"name": "r²SCAN, with Bader's analysis of the density", "program": "our DFT code", "known_error": "In our tests on over 100 crystals, our DFT code's and VASP's mean charges of an element differed by 0.01 e in the median, and by about 0.3 e at most, in perchlorates, where our DFT code's match a calculation with all the electrons."}, "notes": ["A Bader charge is not an oxidation state: in a salt it's usually smaller, and in an alloy it also counts how the atoms share the space.", "Our own script averages the atoms' charges, and gives any maximum of the density on a bond between two like atoms of a non-metal or metalloid to those atoms.", "Electrons between the atoms, as in an electride, count as an atom's unless the density has a maximum there.", "The values leave out spin–orbit coupling.", "The remaining notes are on the crystal's structure and ground state.", "r²SCAN can give a metal moments that are too large, or that the real one lacks, and can choose the wrong order."], "structure": {"cell": {"a": 6.956}, "sites": [["Ti", "4a", 0, 0, 0], ["Cu", "16e", 0.6254, 0.6254, 0.6254], ["Sn", "4c", 0.25, 0.25, 0.25]], "relaxed_in": "r²SCAN", "starting_structure": "a calculated one from the Alexandria database"}, "values": {"mean_charges_e": {"Ti": 1.25, "Cu": -0.28, "Sn": -0.12}, "mean_basin_volumes_Å3": {"Ti": 11.6, "Cu": 13.0, "Sn": 20.5}}, "ground_state": {"method": "r²SCAN", "program": "our DFT code", "energy_above_hull_meV_per_atom": 89, "magnetic_order": "ferromagnetic"}, "run_times": {"this_property": ["Our DFT code, r²SCAN single point with Bader charges (6 atoms, 1,024 k-points, spin-polarised): 46 s on 4 vCPUs (Intel Xeon)."]}}